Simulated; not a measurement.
{"formula": "Tl5U2Br12", "space_group": "C2/m", "property": "magnetic ground state among collinear orders", "method": {"name": "r²SCAN+U (U = 1 eV on uranium)", "program": "dft", "known_error": "On oxides and halides of Ce and uranium we have tested it on only two measured magnets, which are too few to give its error."}, "notes": ["The moments are spins alone, and a site's is that within a sphere whose radius is about 0.4 of its atom's shortest bond.", "A label such as Br4 counts that element's sites, in the structure's order.", "The values with spin–orbit coupling rest on a further run, with no atom moved and the spins started along c. All the others leave it out. A small change in an actinide's spin doesn't show that the coupling matters little.", "The polarisation is averaged over about 0.1 eV.", "The moments on uranium are the spins alone, without the orbital moment, which opposes the spin and is usually as large or larger. The real moments on uranium, and their order, may be quite different, or they may vanish."], "caution": "Some of these results are doubtful; see the notes after them.", "structure": {"cell": {"a": 18.225, "b": 8.595, "c": 10.523, "beta": 110.46}, "sites": [["Tl", "2a", 0, 0, 0], ["Tl", "4i", 0.2791, 0, 0.1202], ["Tl", "4i", 0.3205, 0, 0.7262], ["U", "4h", 0, 0.2527, 0.5], ["Br", "4i", 0.0148, 0, 0.6912], ["Br", "4i", 0.4892, 0, 0.3035], ["Br", "8j", 0.1416, 0.2563, 0.0455], ["Br", "8j", 0.1606, 0.2593, 0.5692]], "relaxed_in": "r²SCAN+U (U = 1 eV on uranium)", "starting_structure": "a calculated one from the Alexandria database"}, "values": {"magnetic_order": "ferromagnetic", "kind_of_order_is_decided_in_this_method": false, "net_moment_μB_per_formula_unit": 5.0, "magnetisation_T": 0.075, "site_moments_μB": {"U": 2.34, "Br4": -0.03}, "spin_polarisation_at_fermi_level_percent": 100, "whole_band_gap_of_the_insulating_spin_eV": 2.71, "with_spin_orbit": {"sizes_of_spin_moments_μB": {"U": 2.21}, "net_spin_moment_μB_per_formula_unit": 4.76}, "without_it_on_the_same_k_points": {"sizes_of_spin_moments_μB": {"U": 2.34}, "net_spin_moment_μB_per_formula_unit": 5.0}, "list_of_orders": [{"order": "spins opposed in none of the U–U pairs at 4.25 Å, none at 4.34 Å, all at 9.11 Å and none at 10.52 Å", "energy_meV_per_magnetic_atom": 0.0}, {"order": "parallel spins", "energy_meV_per_magnetic_atom": 0}, {"order": "spins opposed in none of the U–U pairs at 4.25 Å, none at 4.34 Å, none at 9.11 Å and all at 10.52 Å", "energy_meV_per_magnetic_atom": 0.1}, {"order": "spins opposed in none of the U–U pairs at 4.25 Å, none at 4.34 Å, all at 9.11 Å and all at 10.52 Å", "energy_meV_per_magnetic_atom": 0.2}, {"order": "spins opposed in all of the U–U pairs at 4.25 Å, none at 4.34 Å, half at 9.11 Å and all at 10.52 Å", "energy_meV_per_magnetic_atom": 11.4}]}, "ground_state": {"method": "r²SCAN+U", "program": "dft", "energy_above_hull_meV_per_atom": 98}, "notes_on_the_results": {"notes": ["By their coarse meshes of k-points, the list's energies can be several meV off.", "The magnetic order is undecided, since the lowest states are too close to rank with confidence. One of them has opposed spins and no net moment, and the values are for another.", "This is the lowest state found from 13 collinear starts. The list's distances and energies, per U, are from rougher runs with fewer k-points, on the structure relaxed from parallel spins. With the full k-points, and relaxed only where that promised a gain, the best other state lies within 0.1 meV per U of it. The list leaves out further states, from +5.3 up.", "An order of the f orbitals shifts atoms by up to 0.02 Å, which is averaged out in the structure that is given.", "The electrons with a U may settle in several states, and this is the lowest that a search found in this cell. The orbitals with a U have less symmetry than the starting structure, and the atoms were free to follow. A run that starts from free atoms' orbitals, with high parallel spins, ends instead in another metallic state. That lies 7 meV per atom above the lowest state that a search of the orbitals finds, with both on a starting guess that a learned potential had relaxed and DFT hadn't.", "It is a half-metal, with its gap in the minority spin.", "The crystal comes out as a metal with its U, which suits insulators: a U favours moments, and an order of charges or orbitals that would open a gap can be missed."]}}